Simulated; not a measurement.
{"formula": "SrCa2P2", "space_group": "P-3m1", "property": "point defect", "of": {"defect": "La on Sr's site"}, "method": {"name": "HSE06 supercell at one k-point, with the atoms held where r²SCAN+rVV10 left them after a search in PBEsol, and corrected for its size", "program": "VASP 6.6.1, with our DFT code for the band gap and the permittivities, and pydefect 0.10.1 for the correction"}, "notes": ["Charges from +1 to −1 were calculated, in a supercell of 50 atoms whose images lie 11.0 Å apart. There, at one mean-value k-point, away from Γ, VASP relaxed eleven defect structures with PBEsol, and then, with r²SCAN+rVV10, the best at each charge that the defect held. A relaxation stops, often at its first step in the second functional, once it is predicted to gain under 4 meV more in the first or 8 meV in the second, and that gain is counted. One that runs out of steps may have up to 50 meV left. The size correction (after Kumagai and Oba) uses a static permittivity of 12.0 to 14.9 by axis.", "Only the nearest neighbours are listed, so longer bonds may be left out.", "The remaining notes are on the crystal's structure and ground state.", "The gap in r²SCAN+rVV10 is typically 20 to 30% too narrow, by our tests."], "caution": "Some of these results are doubtful; see the notes after them.", "values": {"host_band_gap_eV": 2.32, "stable_charges": [1, 0], "transition_levels": [{"charges": "+1/0", "above_valence_band_eV": null, "below_conduction_band_eV": null}]}, "structure": {"cell": {"a": 4.689, "c": 7.435}, "sites": [["Sr", "1a", 0, 0, 0], ["Ca", "2d", "1/3", "2/3", 0.3532], ["P", "2d", "1/3", "2/3", 0.7555]], "relaxed_in": "r²SCAN+rVV10", "starting_structure": "a calculated one from the Alexandria database"}, "ground_state": {"method": "r²SCAN+rVV10", "program": "our DFT code", "energy_above_hull_meV_per_atom": 0, "magnetic_order": "none"}, "notes_on_the_results": {"notes": ["VASP then ran HSE06 on three of the defect's structures and on the perfect cell, with the atoms held. Those are the states that were stable in r²SCAN or might become so, with any other spin that lay lowest in PBEsol but that neither of the two could hold, and the hybrid hasn't tested any other charge. The valence-band top is the perfect cell's highest level, moved by r²SCAN's step from its k-point to the true top, and the gap of 2.3 eV is HSE06's by our DFT code.", "A carrier is widely spread in the hybrid. In so small a cell its exchange with itself and the size correction then make its level too deep, so that isn't settled.", "As the Fermi level rises through the gap, the defect's charge goes from +1 to 0. (+1/0) isn't settled, and came out 2.10 eV above the valence-band top and 0.22 eV below the conduction-band bottom. No negative state was found to be stable in the gap (though the crossing (0/−1) lies only 0.05 eV inside the conduction band).", "Counting from the valence-band top, the study from r²SCAN+rVV10's energies, in the same gap, has (+1/0) at 2.19 eV.", "At a charge of +1, it has 6 P at 3.16 Å and 6 Ca at 3.79 to 3.82 Å, where Sr had 6 P at 3.26 Å and 6 Ca at 3.77 Å. At a charge of 0, with one unpaired electron and 32% of the atoms' spin on one La, it has 6 P at 3.17 to 3.19 Å and 6 Ca at 3.79 to 3.82 Å, where Sr had 6 P at 3.26 Å and 6 Ca at 3.77 Å.", "At a charge of 0 a carrier has a wide orbital, which in so small a cell gains up to 0.09 eV too much by exchange with itself, so it may be bound that much less.", "Where La has a partly filled d or f shell, its levels are less sure, since its structures and spins come from semilocal functionals, and a hybrid too can misplace such a shell. At a charge of −1 the extra electrons spread widely from each of the search's usual starting structures that settled in PBEsol, whose conduction band lies too low. So four distorted starting structures were relaxed again at a k-point where that band lies 0.22 eV higher. None gave a settled structure with those electrons localised in the gap. A DX centre isn't ruled out."], "on_the_method": {"known_error": "Twenty donors' levels were 0.13 eV from measured ones on average, but the eight deeper than 0.1 eV were 0.3 off and the worst 1.2."}}, "run_times": {"this_property": ["Our DFT code, r²SCAN single point, 2 runs (5 atoms): 5 s (75 k-points) and 7 s (320 k-points) on 4 vCPUs (AMD EPYC).", "Our DFT code, r²SCAN single point with band energies, 2 runs (5 atoms, 75 k-points): 5 s (bands at 21 k-points) and 9 s (bands at 68 k-points) on 4 vCPUs (AMD EPYC).", "Our DFT code, HSE06 single point with band energies (5 atoms, 75 k-points, bands at 4 k-points): 29 s on 16 vCPUs (AMD EPYC).", "Our DFT code, r²SCAN single point with band energies (5 atoms, 144 k-points, bands at 4 k-points): 7 s on 4 vCPUs (AMD EPYC).", "Our DFT code, r²SCAN DFPT Γ-point phonons, permittivity and Born charges with their ground state (5 atoms, 144 k-points, further k-points of its own for the field's response): 12 s on 16 vCPUs (AMD EPYC).", "pydefect, finite-size charge corrections, 13 runs: 2 to 3 s each on 4 vCPUs (AMD EPYC), summing to 28 s.", "Its runs, timed or not, include those on the perfect crystal, and the semilocal search for the defect's structures."]}}